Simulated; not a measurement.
{"formula": "PaGe3", "space_group": "Pm-3m", "property": "optical response and colour of a metal", "method": {"name": "r²SCAN", "program": "dft", "known_error": "In our tests on 21 metals, its reflectance near 633 nm missed the measured one by 4 percentage points in the median, but by 19 to 28 in copper, TiN and AuAl₂, and in an earlier test by 38 in VN."}, "notes": ["The spectrum is that of independent particles, without local fields or spin–orbit coupling. The free electrons' damping isn't calculated, but taken as 0.1 eV. The transitions between bands are smeared by 0.1 eV, and their lifetimes, which would smooth peaks and dips, are left out.", "A reflectance is a flat surface's at normal incidence, and the colour is that of its mirror reflection in daylight. They and ε are means over polarisations. The film is free-standing and has that mean ε, and the sunlight is AM1.5G. The sphere is far smaller than the wavelength, and a value for a range is a mean over photon energy. The dip is the lowest clear local minimum from 390 to 750 nm, and its place is only rough.", "Correlation, which makes the electrons of a narrow f band heavier, is left out, so the real plasma energies are probably lower. r²SCAN misplaces the f levels of Pa, so the transitions from or to them are unreliable.", "The lowest plasmon is taken as the first energy at which ε₁ rises through zero with an ε₂ under 2, or under 5 if that zero is sharp. The strongest peak of energy loss can lie far higher. Over 8 eV ε₁ often grazes zero, so the plasmon can be many eV wide, and another zero could have counted. Its energy hasn't been tested against measurement.", "The remaining notes are on the crystal's structure and ground state.", "Few compounds of Pa have been made, so a missing competing phase is likelier than usual.", "DFT can miss strong correlation in the 5f bands of protactinium, so the real states at the Fermi level may be quite different."], "structure": {"cell": {"a": 4.254}, "sites": [["Pa", "1a", 0, 0, 0], ["Ge", "3c", 0, 0.5, 0.5]], "relaxed_in": "r²SCAN", "starting_structure": "a calculated one from the Materials Project"}, "values": {"unscreened_plasma_energy_of_free_electrons_eV": 7.14, "lowest_plasmon_eV": 16.95, "interband_onset_eV": null, "reflectance_percent": {"450 nm": 55, "550 nm": 56, "633 nm": 55, "650 nm": 56}, "permittivity_at_633_nm": {"ε1": -0.27, "ε2": 22}, "dip_in_reflectance": {"wavelength_nm": 480, "reflectance_percent": 54}, "interband_ε2": {"0.5 eV": 70, "0.75 eV": 29, "1 eV": 17, "1.25 eV": 18, "1.5 eV": 22, "2 eV": 21, "3 eV": 24, "5 eV": 11}, "plasmonic_quality_−ε1/ε2_at_633_nm": 0.01, "colour_CIELAB": {"L*": 79, "a*": 0, "b*": 0, "C*": 0}, "sunlight_absorbed_by_an_opaque_piece_percent": 34, "daylight_through_a_10_nm_film_percent": 19, "absorption_of_a_small_sphere_in_water_um2_per_um3": {"400 to 700 nm": 11, "700 to 1350 nm": 5.1}, "mean_interband_ε2_from_800_to_2500_nm": 26}, "ground_state": {"method": "r²SCAN", "program": "dft", "energy_above_hull_meV_per_atom": 0, "magnetic_order": "none"}, "notes_on_the_results": {"notes": ["The mean ε₁ first rises through zero at 1.98 eV, but with an ε₂ of 22 that is too damped to count as a plasmon. The lowest zero that is sharp, or has little loss, is the plasmon at 16.95 eV.", "Up to 8 eV, the mean ε₂ of the transitions between bands has a local peak of 25 at 2.9 eV. It is already over 1 at 0.3 eV, the lowest energy that is looked at, so no onset is given. A clear window, in which it stays under 1 just above the plasmon, is looked for only where the plasmon lies under 5 eV.", "The absorption of a small sphere of it in water has no strong, clear peak between 0.5 and 5 eV, but rises to 48 μm² per μm³ by 5 eV. The sphere's plasmon needs ε₁ near −3.5 and a small ε₂."]}, "run_times": {"this_property": ["r²SCAN single point with independent-particle optics (4 atoms, 686 k-points, 64 bands, k·p interpolation between the k-points): 13 s on 4 vCPUs (AMD EPYC)."]}}